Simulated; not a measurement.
{"formula": "La2Zn2O5", "space_group": "Pnma", "property": "relaxed structure and formation energy", "method": {"name": "r²SCAN", "program": "dft", "known_error": "On oxides and halides in our tests, it missed measured formation enthalpies by 0.07 eV per atom and volumes by 1% on average. Its competing phases and elements may have used any of our builds. Put on one zero, their energies agreed within 0.13 meV per atom in nine of ten, but about one magnetic run in fifty ended in another state."}, "notes": ["The hull is built from a list of measured and predicted phases of these elements, in the same method. Most of those were relaxed by a learned potential and then loosely by DFT, which in a few left the potential's cell as it was.", "A label such as Zn1 counts that element's sites, in the structure's order.", "The formation energy is relative to double hcp La, hcp Zn and O₂ molecules.", "Our list of phases has no other structure of this formula, so none was compared.", "The relaxed crystal is itself among the listed phases, one from the Materials Project.", "The gap of an oxide of Zn, Cd, In or tetravalent Sn in r²SCAN is often half the real one."], "values": {"formation_energy_eV_per_atom": -2.721, "energy_above_hull_meV_per_atom": 52, "cohesive_energy_eV_per_atom": 5.5, "band_gap_eV": 2.27, "gap_is_direct": true, "least_direct_gap_eV": 2.27, "density_g_per_cm3": 6.49, "volume_Å3_per_atom": 13.89, "magnetic_order": "none", "dimensions_of_bonding": 3, "is_polar": false, "nearest_neighbours_Å": {"Zn–O": 1.93, "La–O": 2.38}, "neighbours": {"La": "8 O (6 at 2.38 to 2.69 and 2 at 3.13 to 3.18 Å) and 1 Zn at 3.17 Å [1 more O at 3.42 Å]", "Zn1": "6 O (2 at 2.01, 2 at 2.04 and 2 at 2.30 Å) [ZnO₆ octahedron, uneven bonds, angles 87 to 93°]", "Zn2": "4 O (2 at 1.93, 1 at 2.01 and 1 at 2.02 Å) [ZnO₄ tetrahedron, angles 102 to 126°]", "O1": "2 Zn at 2.01 and 2.02 Å (125° apart) and 2 La at 2.41 Å", "O2": "2 Zn at 1.93 and 2.30 Å and 3 La (1 at 2.38, 1 at 2.49 and 1 at 3.18 Å)", "O3": "2 Zn at 2.01 and 2.04 Å (157° apart) and 3 La (1 at 2.40, 1 at 2.58 and 1 at 2.69 Å)"}, "shortest_distances_of_other_pairs_Å": {"Zn–Zn": 3.58, "La–La": 3.61}, "lowest_mixture_of_other_formulas": [{"formula": "La2O3", "space_group": "P-3m1", "share_of_atoms": 0.556, "formation_energy_eV_per_atom": -3.683, "structure_is_from": "the Materials Project"}, {"formula": "ZnO", "space_group": "P6_3mc", "share_of_atoms": 0.444, "formation_energy_eV_per_atom": -1.636, "structure_is_from": "the Materials Project"}], "energy_above_that_mixture_meV_per_atom": 52}, "structure": {"cell": {"a": 5.544, "b": 15.869, "c": 5.682}, "sites": [["La", "8d", 0.0288, 0.1133, 0.4882], ["Zn", "4a", 0, 0, 0], ["Zn", "4c", 0.044, 0.25, 0.9486], ["O", "4c", 0.3992, 0.25, 0.8777], ["O", "8d", 0.0353, 0.6415, 0.919], ["O", "8d", 0.2856, 0.0174, 0.7878]], "relaxed_in": "r²SCAN", "before_relaxation": {"source": "a calculated one from the Materials Project", "space_group": "Pnma", "cell": {"a": 5.535, "b": 15.859, "c": 5.82}, "sites": [["La", "8d", 0.0033, 0.1106, 0.4799], ["Zn", "4a", 0, 0, 0], ["Zn", "4c", 0.0448, 0.25, 0.9428], ["O", "4c", 0.4181, 0.25, 0.8852], ["O", "8d", 0.0217, 0.6414, 0.9132], ["O", "8d", 0.2452, 0.0178, 0.746]]}}, "notes_on_the_results": {"notes": ["DFT reaches this structure both by itself and after a learned potential has taken the relaxation's first steps. No distortion of lower symmetry was looked for, except any that an order of spins or orbitals brings, so the crystal may be unstable against one.", "Through its 8 O, La shares faces with 3 La and 3 Zn, edges with 2 Zn, and corners with 9 La and 3 Zn. Through its 6 O, Zn1 shares faces with 6 La, edges with 2 La, and corners with 6 Zn (Zn–O–Zn 141 to 157°). Through its 4 O, Zn2 shares edges with 2 La, and corners with 6 La and 4 Zn (Zn–O–Zn 125 to 141°).", "No moments survive from a start with parallel spins.", "The band gap is direct, at Γ."]}, "run_times": {"relaxation_and_ground_state": ["The learned potential PET-MAD, first guess at the structure, which DFT may not use (36 atoms): 17 s on 4 vCPUs (AMD EPYC).", "r²SCAN single point, 2 runs (36 atoms, 18 k-points, spin-polarised): 30 to 31 s each on 4 vCPUs (AMD EPYC).", "r²SCAN single point (36 atoms, 80 k-points): 14 s on 16 vCPUs (AMD EPYC).", "r²SCAN relaxation, 2 runs (36 atoms): 14 s (12 k-points, 8 steps) and 16 s (18 k-points, 7 steps) on 16 vCPUs (AMD EPYC).", "r²SCAN single point with band energies (36 atoms, 18 k-points, bands at 47 k-points): 20 s on 16 vCPUs (AMD EPYC).", "r²SCAN single point with band energies (36 atoms, 18 k-points, bands at 4 k-points): 19 s on 4 vCPUs (AMD EPYC).", "Together these used 24 vCPU-minutes."]}}